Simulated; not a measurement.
{"formula": "RhIn3", "space_group": "Cmcm", "property": "plasma frequency and Fermi velocity", "method": {"name": "r²SCAN", "program": "The DFT code and BoltzTraP2 26.3.1", "known_error": "In our tests on 28 metals, its plasma frequencies missed the measured ones by 13% in the median and were mostly too high, most of all in the magnets Fe and FeSn, at 1.7 and 2.6 times the measured."}, "notes": ["BoltzTraP2 interpolated the bands from 535 irreducible k-points. The sums over the Fermi surface are at 300 K, without spin–orbit coupling. The plasma frequency is Drude's, unscreened. All electrons are taken to have one mean free path λ, which isn't calculated. Correlations that make electrons heavier are left out."], "structure": {"cell": {"a": 3.863, "b": 9.721, "c": 8.812}, "sites": [["Rh", "4c", 0, 0.2327, 0.25], ["In", "4c", 0, 0.9447, 0.25], ["In", "8f", 0, 0.3569, 0.5504]], "relaxed_in": "r²SCAN", "starting_structure": "a calculated one from the Alexandria database"}, "values": {"plasma_frequency_eV": 4.5, "rms_fermi_velocity_1e5_m_per_s": 7.08, "resistivity_times_mean_free_path_1e-16_ohm_m2": 18.1, "lowest_plasma_frequency_eV": 3.92, "highest_plasma_frequency_eV": 5.0, "resistivity_times_mean_free_path_along_best_axis_1e-16_ohm_m2": 15.0, "resistivity_times_mean_free_path_along_worst_axis_1e-16_ohm_m2": 23.0}, "ground_state": {"method": "r²SCAN", "program": "dft", "energy_above_hull_meV_per_atom": 40, "magnetic_order": "none"}, "notes_on_the_results": {"notes": ["The plasma frequency is 5.00 eV along c, 4.52 along a and 3.92 along b, with a root mean square of 4.50. On their own k-mesh, these sums have 0.32 states per eV and atom at the Fermi level.", "The resistivity times λ is 15.0 × 10⁻¹⁶ Ω m² along c, 18.0 along a and 23.0 along b, with a harmonic mean of 18.1.", "The remaining notes are on the crystal's structure and ground state.", "The crystal lies 40 meV per atom above another structure of this formula, one from the Materials Project in space group P4_2/mnm."]}, "run_times": {"this_property": ["r²SCAN single point with band energies (8 atoms, 240 k-points, bands at 88 k-points): 14 s on 4 vCPUs (AMD EPYC).", "r²SCAN single point with band energies, 4 runs (8 atoms, 240 k-points): from 7 s (bands at 238 k-points) to 24 s (bands at 320 k-points) on 16 vCPUs, summing to 58 s.", "BoltzTraP2, band interpolation and Boltzmann transport, 3 runs (8 atoms, 4 bands): from 4 s (88 irreducible k-points) to 6 s (535 irreducible k-points) on 4 vCPUs (AMD EPYC), summing to 15 s.", "Together these used 17 vCPU-minutes."]}}